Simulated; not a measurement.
{"formula": "Ni2CoCl6", "space_group": "C2/m", "property": "effective masses", "method": {"name": "r²SCAN+U+rVV10 without spin–orbit coupling or phonons, as the bare bands' conductivity masses, averaged over each edge's carriers at 300 K", "program": "The DFT code and BoltzTraP2 26.3.1"}, "notes": ["A carrier's mass is the harmonic mean over directions.", "The distance to the next band is the least at one k-point, among the states within 0.1 eV of the edge.", "The moments are held in their order, which a real crystal may have lost at 300 K. Another order, even of nearly the same energy, can halve or double a heavy mass.", "Values are capped at 50 mₑ. A heavier mass is only rough, and the interpolation's noise can make it far too light.", "These masses can depend strongly on the U, and with the same U two codes differed by a quarter in one of our tests. Real carriers in such a crystal may hop as small polarons, which are left out.", "The remaining notes are on the crystal's structure and ground state.", "In our tests on five chlorides and bromides, the gap in r²SCAN with a U was up to 1.5 eV too narrow.", "r²SCAN+U+rVV10 can choose the wrong magnetic order, or give one to a crystal that really has none."], "caution": "Some of these results are doubtful; see the notes after them.", "structure": {"cell": {"a": 12.974, "b": 3.494, "c": 8.344, "beta": 105.53}, "sites": [["Ni", "4i", 0.3326, 0, 0.6649], ["Co", "2a", 0, 0, 0], ["Cl", "4i", 0.0357, 0, 0.3033], ["Cl", "4i", 0.2993, 0, 0.3675], ["Cl", "4i", 0.365, 0, 0.9626]], "relaxed_in": "r²SCAN+U+rVV10 (U = 2.4 eV on Ni and 2.3 eV on Co)", "starting_structure": "a calculated one from the Alexandria database"}, "values": {"electron_mass_mₑ": 33, "electron_masses_by_direction_mₑ": {"along b": 12, "at 24° from [101]": "over 50", "at 2° from [10−1]": "over 50"}, "electron_mass_within_layers_mₑ": 22, "electron_density_of_states_mass_mₑ": 21, "effective_density_of_conduction_states_at_300_K_per_cm3": 2.4e+21, "distance_to_the_next_conduction_band_of_its_spin_eV": 0.0, "hole_mass_mₑ": 2.9, "hole_masses_by_direction_mₑ": {"along b": 1.6, "at 25° from [101]": 2.5, "along [10−1]": "over 50"}, "hole_mass_within_layers_mₑ": 1.9, "hole_density_of_states_mass_mₑ": 5.4, "effective_density_of_valence_states_at_300_K_per_cm3": 3.2e+20, "distance_to_the_next_valence_band_of_its_spin_eV": 0.01}, "ground_state": {"method": "r²SCAN+U+rVV10", "program": "dft", "energy_above_hull_meV_per_atom": 1, "magnetic_order": "antiferromagnetic"}, "notes_on_the_results": {"notes": ["Electrons: 12.1 mₑ along b, 150 at 24° from [101] and 2100 at 2° from [10−1], with a harmonic mean of 33.2. Within the layers the mass runs from 12.1 mₑ along b to 150 at 25° from [101], with a harmonic mean of 22.3, or 19.4 with the heavier counted as 50. Their density-of-states mass, with all bands and valleys, is 20.7 mₑ. At the edge's own wavevector, the next band of its spin lies 0.09 eV higher. Among the states within 0.1 eV of the edge, that vertical distance falls to zero.", "Holes: 1.58 mₑ along b, 2.48 at 25° from [101] and 1300 along [10−1], with a harmonic mean of 2.90. Within the layers the mass runs from 1.58 mₑ along b to 2.48 at 25° from [101], with a harmonic mean of 1.93. Their density-of-states mass, with all bands and valleys, is 5.43 mₑ. At the edge's own wavevector, the next band of its spin lies 0.01 eV lower. Among the states within 0.1 eV of the edge, that vertical distance is no smaller.", "The magnetic cell is twice as large as the crystal's primitive cell. That folds the bands, so the next band can be the same one, brought from another wavevector."], "on_the_method": {"known_error": "We have no test on magnets or on bands as narrow as its electrons', whose masses depend strongly on the functional and the U, and whose real carriers often hop as small polarons."}}, "run_times": {"this_property": ["r²SCAN+U+rVV10 single point with band energies, 7 runs (18 atoms, 135 k-points, spin-polarised): from 27 s (bands at 1 k-point) to 1.7 min (bands at 320 k-points) on 16 vCPUs (Intel Xeon), summing to 7.2 min.", "BoltzTraP2, band interpolation and Boltzmann transport (18 atoms, 24 bands, 601 irreducible k-points): 40 s on 4 vCPUs (AMD EPYC).", "Together these used 2.0 vCPU-hours."]}}